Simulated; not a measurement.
{"film": "amorphous In–Zn oxide (In:Zn = 2:1)", "defect": "an added water molecule", "series": "Water molecules in amorphous In–Zn oxide (In:Zn = 2:1), from site to site", "method": "Plane-wave PAW DFT in our DFT code, at the one k-point (¼, ¼, ¼) and at the film's own fixed lattice. r²SCAN found the structures, with the middle of a smooth cutoff at 330 eV in the searches and then at 540 eV. HSE06, DD-PBE0 and HISS are single points at those structures, at 510 eV. DD-PBE0 has 1/ε∞ = 0.246 of exact exchange, by the film's calculated ε∞, and HISS is a double range-separated hybrid. An even number of electrons was relaxed without spin, and then tested for a lower magnetic state in r²SCAN, but not in the hybrids. \"HSE06, relaxed\" is no single point, but has each structure converged again in HSE06. At each charge DFT relaxed starting structures about the site. Where a first round of those gave a form of the wanted sort, with an even number of electrons, a learned potential proposed more. The lowest form of that sort was taken, which needn't be the lowest in the cell. Where hops were searched, it then settled, step by step, into any lower minimum that it reaches with its charge kept, either over less than 0.2 eV or, if that minimum is no hop away, by a way no higher than its lowest hop. The film wasn't annealed about it. Only the neutral molecule was searched, whole or split into two hydroxyls. For those, each H in turn was also tried on every O within 6 Å of the chosen one, so they needn't be neighbours. The first starts lay within about 3.5 Å of the chosen O, and were followed wherever they relaxed to. No dispersion correction was added, which would lower a molecule's energy in the film. Its turning and rattling are treated as harmonic vibrations, which is crude in a wide void. A formation energy counts from the free molecule at rest. The edges are from a 2×2×2 mesh through Γ. Electrons that spread over more than a quarter of the atoms are the band's, and give no value. Atoms' charges and spins, lengths and harmonic wavenumbers are r²SCAN's, the last with all but the defect's own atoms held. A free energy adds the ideal gases, those atoms' modes and an O₂'s spin states, less the chosen O's three modes for each O of the film that those atoms include or replace, and no other change in the film's vibrations or edges. To see whether the glass itself had relaxed, each of r²SCAN's forms was undone and relaxed, which can miss a gain. A form one hop away wasn't, and may include one. It's the end of a hop that was recorded, and others may end lower. In, Ga and Zn count as bonded to O, F or N within 2.65, 2.35 and 2.5 Å, and to Cl within 0.35 more. Two anions are bonded within 2.1 Å, or 2.3 with Cl. A metal's count of O leaves out an added O₂. Its bond to O is broken or made if it passes that length by 0.15 Å on both sides. Coordinates are in Å from the middle of the defect's anions, or from the O that has most of a lone hole, as are a form's distances to the chosen site and to other forms. The film's change leaves out any atom that is added or taken out, with its bonds.", "film's_making": "The film is modelled by 8 cubic, periodic and stoichiometric cells of 168 atoms, with no surface and no hydrogen of their own. A learned potential cooled each from a melt, at 30 K/ps from 1,900 to 700 K, at no pressure. Most compositions were cooled more slowly, but those like this one then tend to crystallise. r²SCAN relaxed the cells to zero pressure, though a cube keeps a shear stress of about 1 GPa, and aged them: it put a vacancy (neutral, and +2) or a proton at each O, or a hydride beside each metal atom, relaxed, undid that and relaxed again, and kept any form that was over 0.04 eV lower with no O–O or metal–metal bond. A wider search can still find lower ones. A sputtered or ALD film isn't made so, and its structure may differ.", "known_errors": "At 30 sites of ten such defects in three compositions, r²SCAN's search was repeated with up to twice the starts and other random shakes. Of their 55 forms, 51 kept their energy within 0.05 eV. The other four differed by 0.3 to 0.5 eV (20 to 35% of r²SCAN's mean gap), two each way, so a search can miss a lower form. In cells four times as large, relaxed again in r²SCAN at the lower cutoff and with no new search, 55 formation energies moved by 0.13 eV, and 39 levels by 0.12 (root mean squares; both about 9% of that gap). Those of charged added O, of two holes and of two trapped electrons moved by up to 0.5. At the same structures, 16 r²SCAN levels differed in VASP by 0.04 eV, and 47 formation energies by 0.08 (root mean squares; 3 and 6% of that gap).", "lab_check": "No energy or level of this defect in an amorphous film was compared with a measurement, so those and their trends with composition are unchecked. In crystals, the enthalpies of making Zn(OH)₂, GaOOH and In(OH)₃ from their metals' oxides and water vapour were compared with measured ones, at 298 K and with r²SCAN's harmonic modes. HSE06's were 20% off (0.14 eV for each H₂O; a root mean square), within our bar of 0.2 eV, DD-PBE0's 19%, HISS's 18% and r²SCAN's 6%. HSE06's changes between metals were off by 97% of the measured changes (0.2 eV), which misses our bar of 50%, mostly as it binds GaOOH's water too weakly. The other hybrids' were about as far off, and r²SCAN's by 25%.", "cell": {"atoms": "In48 Zn24 O96", "side_Å": 13.02, "film's_density_g/cm³": 6.48}, "site": "cell 4, site 95, an O that was chosen beside its cell's widest void", "cell's_gap_eV": {"r²SCAN": 0.88, "HSE06": 1.9, "DD-PBE0": 2.55, "HISS": 2.79, "HSE06, relaxed": 1.97}, "charges": [{"charge": "0", "starting_structures": "161", "it_is": "two hydroxyls", "its_anions": [{"atom": "O", "its_metals_(and_how_many_O_each_has)": "In at 2.19 Å (6 O), In at 2.22 Å (6 O), In at 2.29 Å (6 O)", "Bader_charge_e": -1.31}, {"atom": "O", "its_metals_(and_how_many_O_each_has)": "In at 2.14 Å (6 O), In at 2.22 Å (6 O), In at 2.50 Å (6 O)", "Bader_charge_e": -1.28}], "hydrogen": [{"nearest_O_Å": 0.973, "next_O_Å": 2.15, "between_those_O_Å": 3.12, "nearest_O's_metals": "In at 2.14 Å (6 O), In at 2.22 Å (6 O), In at 2.50 Å (6 O)", "other_H_Å": 3.72, "Bader_charge_e": 0.6}, {"nearest_O_Å": 1.018, "next_O_Å": 1.58, "between_those_O_Å": 2.6, "nearest_O's_metals": "In at 2.19 Å (6 O), In at 2.22 Å (6 O), In at 2.29 Å (6 O)", "other_H_Å": 3.72, "Bader_charge_e": 0.63}], "from_the_chosen_site_Å": 2.82, "film's_change": {"furthest_move": "O by 1.43 Å", "move_over_0.5_Å": "2 O and 2 Zn", "bonds_broken": "1 In–O and 2 Zn–O", "bonds_made": "1 In–O and 1 Zn–O"}, "its_own_atoms'_wavenumbers_cm⁻¹": [3592, 2683, 1204, 1040, 854, 763, 453, 433, 413, 357, 295, 261], "formation_energy_eV": {"r²SCAN": -0.94, "HSE06": -0.63, "DD-PBE0": -0.64, "HISS": -0.88, "HSE06, relaxed": -0.61}, "to_add_for_a_free_energy_eV": {"against": "0.01 bar of H₂O", "100 °C": 0.86}, "lowest_form_of_the_other_sort": {"it_is": "a whole molecule", "its_anions": [{"atom": "O", "its_metals_(and_how_many_O_each_has)": "In at 2.35 Å (6 O)", "Bader_charge_e": -1.31}], "hydrogen": [{"nearest_O_Å": 1.0, "next_O_Å": 1.71, "between_those_O_Å": 2.71, "nearest_O's_metals": "In at 2.35 Å (6 O)", "other_H_Å": 1.622, "Bader_charge_e": 0.63}, {"nearest_O_Å": 1.019, "next_O_Å": 1.49, "between_those_O_Å": 2.49, "nearest_O's_metals": "In at 2.35 Å (6 O)", "other_H_Å": 1.622, "Bader_charge_e": 0.62}], "from_the_chosen_site_Å": 2.46, "film's_change": {"furthest_move": "O by 1.38 Å", "move_over_0.5_Å": "2 O and 2 Zn", "bonds_broken": "1 In–O and 2 Zn–O", "bonds_made": "1 In–O and 1 Zn–O"}, "atoms_within_3.5_Å_xyz": "O 0.00 0.00 0.00; H 0.12 -0.94 0.31; H 0.75 0.19 -0.66; In -1.55 0.63 -1.65; O 1.75 0.87 -1.54; O 0.50 -2.54 0.81; O -1.34 -1.50 -1.84; O -0.68 -0.18 2.66; In -1.85 1.25 1.64; O -0.10 2.40 1.50; In 1.32 2.54 -0.25; O -0.43 2.47 -1.61; O -2.91 1.00 -0.10; In 1.10 1.08 2.69; O 2.66 1.54 1.21", "its_own_atoms'_wavenumbers_cm⁻¹": [3020, 2632, 1646, 1053, 958, 883, 312, 286, 252], "formation_energy_eV": {"r²SCAN": -0.62, "HSE06": -0.31, "DD-PBE0": -0.32, "HISS": -0.5, "HSE06, relaxed": -0.29}, "to_add_for_a_free_energy_eV": {"against": "0.01 bar of H₂O", "100 °C": 0.84}}}], "two_hydroxyls_over_the_whole_molecule_eV": {"r²SCAN": -0.32, "HSE06": -0.32, "DD-PBE0": -0.32, "HISS": -0.37, "HSE06, relaxed": -0.32}, "note_on_the_runs": "A run of rough relaxations has up to four, with the time of all and the steps of the longest.", "run_times": ["rough r²SCAN relaxations of a search, in our DFT code, 45 runs (168 to 171 atoms): 55 to 2,027 s each on 4 vCPUs (AMD EPYC, Intel Xeon).", "relaxations with a learned potential, and not DFT (171 atoms): 8 s on one shared H100.", "r²SCAN relaxation and single point, in our DFT code, 5 runs (168 to 171 atoms): 150 to 493 s each on 8 vCPUs (AMD EPYC, Intel Xeon).", "single points in HSE06, DD-PBE0, HISS, with the search for lower states, in our DFT code, 2 runs (171 atoms): 41 s each on one H100.", "HSE06 relaxation and single point, in our DFT code, 2 runs (171 atoms): 27 to 40 s each on one H100.", "r²SCAN force constants by finite differences, in our DFT code, 3 runs (168 to 171 atoms): 208 to 886 s each on 8 vCPUs (AMD EPYC).", "the molecule H₂O in each method, with its modes, in our DFT code (3 atoms): 147 s on 8 vCPUs (AMD EPYC).", "single points in HSE06, DD-PBE0, HISS, with the search for lower states, in our DFT code (168 atoms): 42 s on one H200.", "HSE06 relaxation and single point, in our DFT code (168 atoms): 23 s on one H200.", "single points in r²SCAN, HSE06, DD-PBE0, HISS, with the search for lower states, in our DFT code (168 atoms): 123 s on one H200.", "single points in HSE06, with the search for lower states, in our DFT code (168 atoms): 38 s on one H200."]}